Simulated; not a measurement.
{"formula": "PrRu4B4", "space_group": "I4_1/acd", "property": "electric field gradients and quadrupole couplings", "method": {"name": "r²SCAN", "program": "our DFT code", "known_error": "In our tests on 74 crystals, 83 quadrupole couplings of various elements lay typically 10% from the measured ones, and within 25% four times in five, though small ones can be far off."}, "notes": ["The gradients are for atoms at rest. Vzz is the tensor's principal value of largest size. A coupling is the size of eQVzz/h, for the isotope's tabulated quadrupole moment Q (Stone, IAEA, INDC(NDS)-0833, 2021).", "In our tests on five metals of lanthanides with 4f in the core, each relaxed in both codes, our DFT code's and VASP's gradients at atoms other than the lanthanide and Pt differed by up to a quarter, and small ones and their asymmetries by more.", "Any hyperfine field from the 4f moments of Pr is left out.", "The remaining notes are on the crystal's structure and ground state.", "A real form can lie above another if it is made at high pressure or temperature. DFT can also misrank two forms, as r²SCAN puts rutile above anatase, and hcp Co above bcc.", "Pr is calculated as trivalent, with its 4f electrons held in the core, so their moment and levels are left out. Its PAW file is pslibrary's, regenerated with an added f projector that was set by agreement with VASP."], "caution": "Some of these results are doubtful; see the notes after them.", "structure": {"origin_choice": 2, "cell": {"a": 7.531, "c": 15.107}, "sites": [["Pr", "8b", 0, 0.25, 0.125], ["Ru", "32g", 0.1154, 0.1055, 0.4364], ["B", "32g", 0.1445, 0.0839, 0.2935]], "relaxed_in": "r²SCAN", "starting_structure": "a calculated one from the Materials Project"}, "values": {"sites": {"Pr": {"Vzz_1e21_V_per_m2": null}, "Ru": {"Vzz_1e21_V_per_m2": -5.67, "asymmetry": 0.8, "isotope": "101Ru", "quadrupole_coupling_size_MHz": 63.1, "highest_NQR_line_MHz": 17.3}, "B": {"Vzz_1e21_V_per_m2": 0.38, "asymmetry": 0.73, "Vzz_axis": "at 64° to its shortest bond (to B)", "isotope": "11B", "quadrupole_coupling_size_MHz": 0.371, "highest_NQR_line_MHz": 0.201}}}, "ground_state": {"method": "r²SCAN", "program": "our DFT code", "energy_above_hull_meV_per_atom": 49, "magnetic_order_without_4f_moments": "none"}, "notes_on_the_results": {"notes": ["In 10²¹ V/m², Vzz comes out as +2.95 (asymmetry 0.94) at Pr. That isn't given as a value, since the 4f electrons are frozen as a round shell, which leaves out their own gradient.", "By Löwdin's projections, B's p orbital along the axis of Vzz holds 0.82 electrons, and the two across it 0.85 each on average. These counts move charge from anions to cations, so they compare only between sites with like neighbours, and to about 0.03 electron. In our tests an imbalance of under 0.2 electron followed the gradient poorly.", "At Ru, a coarser mesh of k-points may change the gradient by up to a quarter, or by 0.04 × 10²¹ V/m² where it is small.", "Where the asymmetry is near 1, Vzz's sign and axis say little.", "The remaining notes are on the crystal's structure and ground state.", "Another structure of this formula, one built by analogy with a form of LaRu₄B₄, in space group P4_2/n, lies 48 meV per atom below the crystal."]}, "run_times": {"this_property": ["Our DFT code, r²SCAN single point with electric field gradients, 2 runs (36 atoms): 21 s (147 k-points) and 26 s (245 k-points) on 16 vCPUs (Intel Xeon).", "Our DFT code, r²SCAN single point (36 atoms, 200 k-points): 41 s on 16 vCPUs (Intel Xeon).", "Together these used 23 vCPU-minutes."]}}